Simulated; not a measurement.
{"defect": "C in place of Si (an antisite)", "passivant": "F", "place": "5.8 Å into the 4H-SiC from interface 1, the Si face, (0001), of 4H-SiC under nitrided SiO₂", "stack": "nitrided SiO₂ on the polar faces of 4H-SiC", "series": ["F beside C on the Si site of 4H-SiC in a stack of nitrided SiO₂ on the polar faces of 4H-SiC, by its depth at interface 1, the Si face, (0001), of 4H-SiC under nitrided SiO₂"], "model": "The clean cell has 283 atoms and is 11.1 × 11.1 Å in the plane. It repeats 15 Å of 4H-SiC and 12 Å of amorphous SiO₂, with no vacuum. In the plane the 4H-SiC has r²SCAN's lattice constant (a = 3.078 Å). The film is one small, fully bonded network of about 2.3 g/cm³, which stands in for the glass. It has five N atoms near interface 1, but its band edges and permittivity are taken as the pure oxide's. Interface 1 has six Si–O and five Si–N bonds to the film, with one C adatom on three Si. Interface 2 has three C–Si and three C–O bonds to the film, with eight threefold N atoms in place of C. The cell is one of 48 networks that were annealed by switching bonds under a model of springs, with three H atoms on chosen sorts of site. The learned potential PET-MAD relaxed the lowest, and r²SCAN chose among eight for a low energy, a clean gap, a small field in the channel and a usual density. The cell was aged until 47 anneals and pushes with PET-MAD proposed nothing that r²SCAN put 0.01 eV lower. r²SCAN then relaxed its atoms and its period. A real interface has many local structures, and this is only one.", "method": "Plane-wave PAW DFT in our DFT code, with waves that fade out about a cutoff of 510 eV and end at 561, the one k-point (¼, ¼, ¼) and 0.01 eV of Gaussian smearing. The meta-GGA r²SCAN and the screened hybrid HSE06 each relaxed all the atoms, at a fixed lattice. The learned potential PET-MAD, which knows no charge, relaxed 50 starts of the bare defect and 80 with the passivant, and proposed their forms. Rough neutral single points, and then the relaxed states' orbitals, suggested which charges could be stable with the Fermi level between about -0.3 and 3.4 eV on HSE06's scale below. No charge past ±4 was tried, nor past ±2 in a cell that differs from the clean one only by an O atom or an added H. r²SCAN relaxed the likeliest forms, and any that were built by rule, with the charge +4, +3, +2, +1, 0, −1 or −2 when bare and +3, +2, +1, 0, −1, −2 or −3 with the passivant. In each charge that the bare defect or the passivated one held, it also relaxed any new form among the lowest two that another learned potential found from those forms and 32 or more distortions. For the bare and the passivated defect that search had two rounds, whose starts and forms are counted together, repeats included. The second had more and other distortions, and handed up to twice as many forms to r²SCAN. HSE06 relaxed the lowest of them, and further starts. Each charge's lowest state was then solved again with a free spin and a search for lower electronic states. A charge counts only if it stays at the defect, and its periodic images are removed by this study's own solution of Komsa and Pasquarello's model for layered dielectrics. The single points are only of the charges that HSE06 holds. So small a cell can't show a shallow level. A layer's band edges are calculated apart, in the same functional on a k-mesh, and lined up by the potential at its inner atoms. They are the bulk material's, and lack a thin layer's confinement, though a monolayer's are those of the lone sheet. A crystal's have r²SCAN's shift from spin–orbit coupling, which nothing else has, and a glass's lie in the tails of its bands. No energy has vibrations or temperature.", "known_errors": "Against 10 measured activation energies of H₂'s reaction with dangling bonds and of the H's loss, with zero-point terms, HSE06 was 0.35 eV off on average (16% of their size). That missed our marks, but beat predicting no change between like cases. The others' mean misses were: HISS 0.36 eV (17%), r²SCAN 0.39 eV (18%). At the Si and Ge of a channel, its barriers counted from H₂ in the gas were on average 0.33 eV too low (21%), and its energies to free an H atom 0.48 eV too high (18%). Some of the measured barriers count from H₂ dissolved in the oxide, which could move that first error by 0.1 eV (6%) either way. Those are all in Si, SiGe, SiC or SiO₂, and no other material's, passivant's or step's energy was checked. r²SCAN's anharmonic X–H stretches were on average 2.6% from 12 measured ones, some of them on free surfaces. That failed our check, as it did no better between like cases than predicting no change. Against 10 measured levels of dangling bonds at Si and SiC under SiO₂, HSE06 was 0.58 eV off on average (28% of the gap). That failed our check, as it did no better between like cases than predicting no change. On Si its +1/0 levels were on average 0.31 eV too low (28%), and its 0/−1 levels 0.13 eV too high (12%). On SiC those of a C adatom over a second-layer C, which may not be the measured centre, were 2.01 eV too high (62%). On the hollow site, which was tried afterwards, its +1/0 level was 0.43 eV too low (13%), and its 0/−1 level 0.92 eV too high (28%). Against 46 measured levels of main-group defects in bulk crystals, placed in the middle of such stacks' channels, HSE06 gave a value for 43, and was 0.13 eV off on average (7% of the gap). That missed our marks, but beat predicting no change between like cases. Against 24 measured levels of transition metals placed likewise, HSE06 was 0.18 eV off on average (13% of the gap). That passed our check. Against 9 measured levels in insulators, which are less surely assigned, HSE06 gave a value for 7, and was 0.54 eV off on average (8% of the insulator's calculated gap), mostly too low. That missed our marks, but beat predicting no change between like cases. Against 36 measured valence offsets at insulators, HSE06 was 0.73 eV off on average (36% of their size), mostly too low. That missed our marks, but beat predicting no change between like cases. HSE06's isotropic hyperfine couplings were a median of 22% from 9 measured ones. That missed our marks, but beat predicting no change between like cases. A 4×4 k-mesh moved r²SCAN's formation energies of seven defects by up to 0.03 eV (about 1%) in a stack on Si that is 12 Å wide, and a Si vacancy's by 0.18 eV (about 5%) in one of 11 Å. The search for forms had one round unless the method says two, and it can miss a lower one, above all in a glass. After one round, a harder search put some charge over 0.1 eV lower in r²SCAN in 18 of 70 random defects, by 0.55 eV on average (19% of those formation energies) and up to 1.3. After two, a third round did so in 8 of 50 others, by 0.47 eV on average (23% of those formation energies) and up to 1.0. A state with fewer than two unpaired electrons had our DFT code's light search for lower electronic states, and its standard one lowered none of 180 such states. In 139 defects, VASP's r²SCAN levels on the same structures differed by 0.02 eV on average (0.8% of the first layer's HSE06 gap). In 73 cases drawn at random, a wider search from another seed found a passivated form over 0.1 eV lower in r²SCAN for 21, by up to 3.44 eV (74% of its binding energy). In 69 cases, VASP's r²SCAN binding energy on the same structures differed by 0.03 eV on average (0.5%).", "notes": ["The lone interstitial: In HSE06's charge +1 it brings the new bonds Si81–F284 and C96–F284. In HSE06's charge −1 it brings the new bonds Si106–F284, Si109–F284 and Si116–F284.", "Bare: At a level outside the gap of 4H-SiC, one of the two charges would in time give its carrier to those bands. It stays at the defect here, since this thin cell's gap is wider or its own atoms hold it.", "The interstitial F that some binding energies count from isn't at the named place in every charge. In HSE06 its charge −1 lies 5.1 Å into the 4H-SiC."], "conventions": "Edges, levels and orbitals count from each functional's own valence edge of 4H-SiC, where that layer comes nearest to the bare defect, though a lone interstitial inside that layer counts from the edge at its own place. A built-in field makes that edge vary with depth, which moves any energy that changes the charge. A binding energy is what it takes to remove the passivant, and a reaction energy is negative where passivation gives energy off. An energy at an edge or at mid-gap has the Fermi level there in 4H-SiC, and each defect in its lowest held charge. Atoms keep their numbers in the clean stack, added ones follow those, and z runs across the layers. Each near atom is at its periodic image nearest the defect, so a bond may cross the cell's edge. An IAO charge is an atom's charge in our DFT code's intrinsic atomic orbitals.", "band_edges_eV": {"HSE06": {"4H-SiC": {"valence": 0.0, "conduction": 3.13}, "amorphous SiO₂": {"valence": -2.49, "conduction": 4.98}}, "HISS": {"4H-SiC": {"valence": 0.0, "conduction": 3.67}, "amorphous SiO₂": {"valence": -2.87, "conduction": 5.67}}, "TASK": {"4H-SiC": {"valence": 0.0, "conduction": 2.96}, "amorphous SiO₂": {"valence": -2.31, "conduction": 6.19}}, "r²SCAN": {"4H-SiC": {"valence": 0.0, "conduction": 2.6}, "amorphous SiO₂": {"valence": -2.06, "conduction": 4.3}}, "G₀W₀ from HSE06, in the bulk crystal, on HSE06's scale, with no like correction to the defect's levels": {"known_error": "G₀W₀'s edges aren't shown to be better than the hybrids'. It has no vertex terms or vibrations, its gap of Si is 1.41 eV, or 26% over the 1.12 measured at room temperature, and a start from r²SCAN made seven crystals' gaps 6 to 15% narrower.", "4H-SiC": {"valence": -0.68, "conduction": 3.01}}}, "binding_energy_eV": {"against a free F atom": {"with both in charge +1": {"HSE06": 1.5, "HISS": 1.45, "r²SCAN": 1.54}, "with both in charge 0": {"HSE06": -0.64, "HISS": -0.6, "r²SCAN": -0.36}, "with both in charge −1": {"HSE06": 1.2, "HISS": 1.15, "r²SCAN": 1.3}, "at the valence edge": {"HSE06": 1.4, "HISS": 1.45, "r²SCAN": 1.26}, "at mid-gap": {"HSE06": -0.17, "HISS": -0.15, "r²SCAN": -0.04}, "at the conduction edge": {"HSE06": 0.85, "HISS": 1.05, "r²SCAN": 0.95}}, "against interstitial F, as found at one place 7.3 Å into the 4H-SiC": {"at the valence edge, where HSE06 gives that the charge +1": {"HSE06": 1.24, "r²SCAN": 1.27}, "at mid-gap, where HSE06 gives that the charge −1": {"HSE06": 0.17, "r²SCAN": -0.08}, "at the conduction edge, where HSE06 gives that the charge −1": {"HSE06": -0.37, "r²SCAN": -0.39}}}, "reaction_energy_at_mid-gap_eV": {"exchanging atoms with F₂ molecules": {"HSE06": 0.95, "HISS": 0.8, "r²SCAN": 0.9}, "from HF, giving off 1/2 H₂": {"HSE06": 3.85, "HISS": 3.84, "r²SCAN": 3.72}}, "effect on the gap of 4H-SiC": {"bare, it is neutral across the gap; with the passivant, it has a deep level in the gap": ["HSE06", "TASK", "r²SCAN"], "bare, it has a deep level in the gap; with the passivant, it has a deep level in the gap": ["HISS"]}, "lowest_held_charges_as_the_Fermi_level_rises_through_that_gap": {"bare": {"HSE06": ["0"], "HISS": ["+1", "0"], "TASK": ["0"], "r²SCAN": ["0"]}, "passivated": {"HSE06": ["+1", "−1"], "HISS": ["+1", "−1"], "TASK": ["+1", "−1"], "r²SCAN": ["+1", "−1"]}}, "charge_transition_levels_eV": {"bare": {"+2/+1": {"HSE06": -0.37, "HISS": -0.35, "TASK": -0.56}, "+1/0": {"HSE06": -0.11, "HISS": 0.23, "TASK": -0.31, "r²SCAN": -0.28}, "0/−1, which are never the lowest together in HSE06": {"HSE06": 3.48, "HISS": 3.78, "TASK": 3.12, "r²SCAN": 2.95}, "0/−2": {"HSE06": 3.4, "HISS": 3.8, "TASK": 3.07, "r²SCAN": 2.96}, "−1/−2, which are never the lowest together in HSE06": {"HSE06": 3.33, "HISS": 3.82, "TASK": 3.02, "r²SCAN": 2.96}}, "passivated": {"+1/0, which are never the lowest together in HSE06": {"HSE06": 2.04, "HISS": 2.29, "TASK": 1.83, "r²SCAN": 1.62}, "+1/−1": {"HSE06": 1.84, "HISS": 2.16, "TASK": 1.58, "r²SCAN": 1.46}, "0/−1, which are never the lowest together in HSE06": {"HSE06": 1.64, "HISS": 2.03, "TASK": 1.33, "r²SCAN": 1.29}}}, "agreement_of_the_functionals": {"spread_of_the_binding_energy_at_mid-gap": "0.13 eV, or 76% of HSE06's binding energy", "all_give_the_reaction_with_the_elements_one_sign": true}, "bare_at_mid-gap_in_HSE06": [{"charge": "0", "net_spin_moment_mu_B": 0, "atoms": [{"atom": "C284", "bonds_angstrom": {"C122": 1.633, "C91": 1.649, "C94": 1.651, "C92": 1.694}, "bond_angles_degrees": [107.8, 108.7, 109.2, 109.4, 109.7, 111.9], "iao_charge": 0.09}], "new_bonds_angstrom": {"C91–C284": 1.65, "C92–C284": 1.69, "C94–C284": 1.65, "C122–C284": 1.63}, "largest_move_of_a_host_atom_angstrom": {"within 5 Å": 0.23, "beyond": 0.06}, "included_correction_for_periodic_images_eV": 0.0}], "passivated_in_HSE06": [{"charge": "+1", "net_spin_moment_mu_B": 0, "atoms": [{"atom": "C284", "bonds_angstrom": {"C92": 1.462, "C122": 1.503, "C94": 1.508}, "bond_angles_degrees": [118.7, 120.1, 120.9], "iao_charge": 0.2}, {"atom": "F285", "bonds_angstrom": {"Si108": 1.609}, "iao_charge": -0.5}, {"atom": "C92", "bonds_angstrom": {"C284": 1.462, "C91": 1.636, "Si77": 2.064, "Si118": 2.176}, "bond_angles_degrees": [87.3, 90.4, 116.5, 118.1, 123.0, 124.6], "iao_charge": -0.45, "iao_charge_in_the_clean_stack": -1.06}, {"atom": "Si108", "bonds_angstrom": {"F285": 1.609, "C123": 1.804, "C93": 1.816, "C95": 1.818}, "bond_angles_degrees": [90.7, 102.2, 104.3, 114.0, 117.5, 121.4], "iao_charge": 1.3, "iao_charge_in_the_clean_stack": 1.06}], "new_bonds_angstrom": {"C91–C92": 1.64, "C92–C284": 1.46, "C94–C284": 1.51, "Si108–F285": 1.61, "C122–C284": 1.5}, "broken_bonds_angstrom": {"C92–Si108": 3.56}, "largest_move_of_a_host_atom_angstrom": {"within 5 Å": 1.3, "beyond": 0.1}, "localised_orbitals": [{"eV": 2.52, "spin": "both", "filling": 0.0, "share_on_the_near_atoms": 0.69, "largest_shares": {"C284": 0.33, "C91": 0.08}}], "included_correction_for_periodic_images_eV": 0.08, "near_atoms_angstrom": {"F285": [-0.82, 0.9, -0.32], "C92": [-0.39, -1.2, -0.51], "C284": [0.81, -1.05, 0.32], "C122": [0.67, -1.11, 1.81], "C94": [2.13, -0.69, -0.32], "Si108": [-0.23, 2.27, 0.28], "Si77": [-0.66, -0.21, -2.3], "Si137": [-0.69, 0.13, 2.33], "Si118": [-2.39, -0.65, 0.12], "C95": [1.45, 2.38, -0.41], "C123": [-0.26, 1.95, 2.06], "C91": [-0.05, -2.8, -0.55], "Si112": [2.67, 1.1, 0.27], "C93": [-1.61, 3.2, -0.43], "Si139": [2.29, -0.62, 2.72], "C73": [-1.95, 1.18, -2.83], "C100": [-3.63, 0.76, -0.44], "Si110": [3.52, -1.89, 0.24], "Si78": [-1.58, 2.99, -2.3]}}, {"charge": "0", "net_spin_moment_mu_B": 1, "atoms": [{"atom": "C284", "bonds_angstrom": {"C92": 1.488, "C122": 1.516, "C94": 1.523}, "bond_angles_degrees": [116.7, 118.3, 123.9], "iao_charge": -0.03}, {"atom": "F285", "bonds_angstrom": {"Si108": 1.61}, "iao_charge": -0.5}, {"atom": "C92", "bonds_angstrom": {"C284": 1.488, "C91": 1.601, "Si77": 2.063, "Si118": 2.212}, "bond_angles_degrees": [87.5, 99.7, 114.4, 117.4, 119.3, 119.9], "iao_charge": -0.43, "iao_charge_in_the_clean_stack": -1.06}, {"atom": "Si108", "bonds_angstrom": {"F285": 1.61, "C123": 1.804, "C95": 1.816, "C93": 1.824}, "bond_angles_degrees": [89.3, 104.2, 105.7, 114.2, 116.7, 120.8], "iao_charge": 1.3, "iao_charge_in_the_clean_stack": 1.06}], "new_bonds_angstrom": {"C91–C92": 1.6, "C92–C284": 1.49, "C94–C284": 1.52, "Si108–F285": 1.61, "C122–C284": 1.52}, "broken_bonds_angstrom": {"C92–Si108": 3.59}, "largest_move_of_a_host_atom_angstrom": {"within 5 Å": 1.38, "beyond": 0.1}, "hirshfeld_spins": {"C284": 0.45}, "hyperfine_couplings_MHz": [{"atom": "C284", "isotope": "C-13", "isotropic": 95.9, "principal_values": [31.2, 31.8, 224.6]}, {"atom": "Si136", "isotope": "Si-29", "isotropic": -115.3, "principal_values": [-130.9, -107.6, -107.5]}, {"atom": "Si112", "isotope": "Si-29", "isotropic": -73.3, "principal_values": [-80.6, -70.2, -69.2]}, {"atom": "C91", "isotope": "C-13", "isotropic": 60.1, "principal_values": [53.5, 54.2, 72.7]}], "localised_orbitals": [{"eV": 1.64, "spin": "up", "filling": 1.0, "share_on_the_near_atoms": 0.73, "largest_shares": {"C284": 0.38, "C91": 0.07, "C122": 0.06, "C94": 0.06}}], "included_correction_for_periodic_images_eV": 0.0}, {"charge": "−1", "net_spin_moment_mu_B": 0, "atoms": [{"atom": "C284", "bonds_angstrom": {"C94": 1.594, "C122": 1.631, "C91": 1.638, "C92": 1.717}, "bond_angles_degrees": [107.5, 108.3, 109.4, 109.6, 110.7, 111.3], "iao_charge": 0.1}, {"atom": "F285", "bonds_angstrom": {"Si112": 1.835, "Si79": 1.86, "Si83": 1.902, "Si80": 1.981}, "bond_angles_degrees": [104.9, 106.9, 107.8, 111.2, 112.6, 112.9], "iao_charge": -0.47}], "new_bonds_angstrom": {"Si79–F285": 1.86, "Si80–F285": 1.98, "Si83–F285": 1.9, "C91–C284": 1.64, "C92–C284": 1.72, "C94–C284": 1.59, "Si112–F285": 1.83, "C122–C284": 1.63}, "largest_move_of_a_host_atom_angstrom": {"within 5 Å": 0.31, "beyond": 0.04}, "included_correction_for_periodic_images_eV": 0.06}], "higher_forms_with_the_passivant": {"charge +1": {"r²SCAN": [{"eV_higher": 0.39, "net_spin_moment_mu_B": 0, "new_bonds_angstrom": {"C91–C284": 1.53, "C92–F285": 1.45, "C94–C284": 1.54, "C122–C284": 1.55}}, {"eV_higher": 0.6, "net_spin_moment_mu_B": 0, "new_bonds_angstrom": {"C91–C284": 1.58, "C92–C284": 1.75, "C94–C284": 1.56, "C94–F285": 1.48, "Si112–F285": 1.64, "C122–C284": 1.67}, "broken_bonds_angstrom": {"C94–Si112": 3.06}}]}, "charge 0": {"HSE06": [{"eV_higher": 0.12, "net_spin_moment_mu_B": 1, "new_bonds_angstrom": {"Si77–C284": 2.07, "C91–C92": 1.52, "C92–C122": 1.52, "C92–C284": 1.49, "C94–C284": 1.6, "Si108–C284": 2.24, "Si118–F285": 1.61}, "broken_bonds_angstrom": {"Si77–C92": 3.08, "C92–Si108": 3.25, "C92–Si118": 3.3}}], "r²SCAN": [{"eV_higher": 0.12, "net_spin_moment_mu_B": 1, "new_bonds_angstrom": {"Si77–C284": 2.08, "C91–C92": 1.53, "C92–C122": 1.53, "C92–C284": 1.49, "C94–C284": 1.61, "Si108–C284": 2.25, "Si118–F285": 1.61}, "broken_bonds_angstrom": {"Si77–C92": 3.09, "C92–Si108": 3.25, "C92–Si118": 3.3}}, {"eV_higher": 0.62, "net_spin_moment_mu_B": 1, "new_bonds_angstrom": {"C91–C284": 1.49, "C94–C284": 1.56, "Si108–F285": 1.81, "Si112–F285": 1.8, "C122–C284": 1.54}}, {"eV_higher": 1.15, "net_spin_moment_mu_B": 1, "new_bonds_angstrom": {"C91–C284": 1.57, "C92–C284": 1.63, "C94–F285": 1.42, "C122–C284": 1.54}}]}, "charge −1": {"r²SCAN": [{"eV_higher": 0.28, "net_spin_moment_mu_B": 0, "new_bonds_angstrom": {"C91–C284": 1.61, "C92–C284": 1.78, "C94–C284": 1.73, "Si108–F285": 1.78, "Si112–F285": 1.73, "C122–C284": 1.71}}, {"eV_higher": 0.81, "net_spin_moment_mu_B": 0, "new_bonds_angstrom": {"Si76–F285": 1.79, "Si77–F285": 1.78, "Si79–F285": 1.79, "C91–C284": 1.72, "C92–C284": 1.84, "C94–C284": 1.72, "C122–C284": 1.59}}, {"eV_higher": 0.92, "net_spin_moment_mu_B": 0, "new_bonds_angstrom": {"C91–C284": 1.63, "C92–C94": 1.67, "C94–C284": 1.52, "Si110–C284": 2.27, "Si110–F285": 1.68, "Si112–F285": 1.75, "C122–C284": 1.6}, "broken_bonds_angstrom": {"C94–Si110": 2.98}}, {"eV_higher": 1.05, "net_spin_moment_mu_B": 0, "new_bonds_angstrom": {"C91–C284": 1.64, "C92–F285": 1.41, "C94–C284": 1.65, "Si116–C284": 2.17, "C122–C284": 1.59}}, {"eV_higher": 1.43, "net_spin_moment_mu_B": 0, "new_bonds_angstrom": {"C91–C92": 1.63, "C92–C284": 1.5, "C94–C284": 1.57, "Si108–F285": 1.63, "C122–C284": 1.57}, "broken_bonds_angstrom": {"C92–Si108": 3.42}}]}}, "run_times": ["r²SCAN relaxation in our DFT code, 37 runs (283 to 284 atoms): 42 to 916 s each on 16 vCPUs (AMD EPYC, AMD EPYC 9755, Intel Xeon).", "search of the defect's forms with the learned potential PET-MAD, 6 runs (283 to 284 atoms): 352 to 742 s each on 16 vCPUs (AMD EPYC, Intel Xeon).", "r²SCAN single point with a search for lower states in our DFT code, 9 runs (283 to 284 atoms): 96 to 286 s each on 16 vCPUs (AMD EPYC, Intel Xeon).", "r²SCAN rough single points on the proposed forms in our DFT code, 15 runs (283 to 284 atoms): 20 to 287 s each on 16 vCPUs (AMD EPYC, AMD EPYC 9755, Intel Xeon, Intel Xeon 6975P-C).", "relaxations with a learned potential, and not DFT, 24 runs (283 to 284 atoms): 7 to 18 s each on one shared H100.", "HSE06 relaxation in our DFT code, 5 runs (283 to 284 atoms): 272 to 1,111 s each on 16 vCPUs (AMD EPYC, Intel Xeon).", "HSE06 single point with a search for lower states in our DFT code, 8 runs (283 to 284 atoms): 31 to 38 s each on one H100.", "HSE06 relaxation in our DFT code, 3 runs (283 atoms): 19 to 20 s each on one H200.", "HSE06 relaxation in our DFT code, 8 runs (283 to 284 atoms): 14 to 26 s each on one H100.", "HSE06 single point with a search for lower states in our DFT code, 4 runs (283 atoms): 30 to 35 s each on one H200.", "HISS single point with a search for lower states in our DFT code, 7 runs (283 to 284 atoms): 47 to 95 s each on one H100.", "HISS single point with a search for lower states in our DFT code, 2 runs (283 atoms): 56 to 59 s each on one H200.", "TASK single point with a search for lower states in our DFT code, 6 runs (283 atoms): 86 to 464 s each on 16 vCPUs (AMD EPYC).", "r²SCAN relaxation in our DFT code, 42 runs (283 to 284 atoms): 10 to 22 s each on one H100.", "r²SCAN single point with a search for lower states in our DFT code, 5 runs (284 atoms): 11 to 15 s each on one H100.", "TASK single point with a search for lower states in our DFT code, 3 runs (284 atoms): 11 to 28 s each on one H100."]}